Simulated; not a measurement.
{"material": "AlN with Ca on 16.7% of the cation sites and Ti on 16.7% of the cation sites, as a (0001) film at -3% biaxial strain", "series": ["AlN with 8 X on cation sites and 8 Ti on cation sites, in a cell of 48 formula units, as a film at -3% strain: the element X changes", "AlN with n Ca on cation sites and n Ti on cation sites, in a cell of 48 formula units, as a film at -3% strain: the number n changes", "AlN with 8 Ca on cation sites and 8 Ti on cation sites, in a cell of 48 formula units, as a film: the strain changes", "AlN with 8 Ca on cation sites and 8 X on cation sites, in a cell of 48 formula units, as a film at -3% strain: the element X changes"], "method": "Plane-wave PAW DFT in our DFT code, with static nuclei, in a neutral periodic cell of 48 formula units, Al32Ca8Ti8N48. Structures were searched with the learned potential PET-MAD, which also proposed the steps, and relaxed on r²SCAN+rVV10's forces at the k-point (¼, ¼, ¼). Values in r²SCAN, PBEsol and LDA are each relaxed again in that functional, on its own lattice, and HSE06's are single points on the r²SCAN+rVV10 structures. Energies, gaps and charges are taken on four k-points that include Γ, after a search for lower electronic states, which also tries spin in the main method, and in the others if the gap is narrow. A gap is between the last filled and the first empty level there, a defect's included. The smooth cutoff is centred at 570 eV, or 510 eV in HSE06. The film is a bulk cell with no surfaces, whose plane is held at this strain from the same composition's stress-free wurtzite phase (positive is tensile). Its height is free. The cations are in one fixed quasi-random arrangement. Coordinations are Hoppe's effective ones, with their weighted bond lengths. The dopants' and vacancies' sites aren't searched again in the reversed state, so it can differ in energy. Uniform reversal is a climbing elastic band on which the columns of atoms along c are held in step. The atoms are otherwise free. A barrier is its top over the starting state. That top wasn't tested for a second unstable direction, so a lower way may lie beside it. The polarisation is half the charge that a reversal moves along c, by Berry phases. Those phases, and the images' and the reversed state's energies, are at (¼, ¼, ¼). The steepest slope is the field along c at which the band's own path would run downhill throughout. Nothing is relaxed in a field, so it only estimates the intrinsic coercive field. Real films switch by nuclei and moving walls, at lower fields. The free path holds no atoms, and its barrier depends on the cell's size. It was searched with PET-MAD, on which its way between the saddles rests. The other methods have only the saddle that is highest in the main one.", "known_errors": ["The checks against measurements give mean differences, for r²SCAN+rVV10 unless another method is named. Our marks were set beforehand. A value's is in brackets, and changes between compositions or stresses have to be within 50% of their size, with 80% going the right way.", "The polarisation, against the remanent one of AlScN, AlBN, AlYN, AlGdN, GaScN and ZnMgO films: 7% off on 15 values (mark 10%); the changes are 37% off; 6 of 6 go the right way. This met our marks.", "The steepest slope of a uniform reversal's energy against its polarisation, in stress-free cells, against alloy films' coercive fields: 4.0 times as large on 9 values (mark 50%). This missed our marks. In clamped AlScN it's 6 times. Films switch by nuclei and moving walls.", "That slope's relative changes, against those of coercive fields: the changes are 39% off; 12 of 14 go the right way. This met our marks.", "Barriers have no measured values. Other dopants weren't checked, nor the effects of vacancies.", "VASP's r²SCAN+rVV10 differs by 1% on 6 barriers (of 228 meV per formula unit on average).", "In undoped crystals, on 24 barriers (of 409 meV per formula unit on average), the differences from the RPA are 3% for r²SCAN+rVV10, 4% for r²SCAN, 8% for PBEsol, 4% for LDA and 2% for HSE06.", "The free path is searched twice, the second time harder, and the lower sound one is kept. ", "Our DFT code warns that the Berry phases' mesh is coarse, but 2×2×4 k-points changed 7 polarisations by 0.2% at most.", "Another quasi-random arrangement of the dopants changed 12 uniform barriers by 4% on average, and 19 meV per formula unit at most."], "starting_state": {"r²SCAN+rVV10": {"a_A": 3.152, "c_A": 5.236, "c_over_a": 1.661, "mean_u": 0.3761, "least_and_most_buckling_of_a_column_A": [0.28, 0.8], "volume_per_cation_site_A3": 22.53, "by_element": {"Al": {"coordination": 3.9, "bond_A": 1.881, "bader_charge_e": 2.49}, "Ca": {"coordination": 4.0, "bond_A": 2.243, "bader_charge_e": 1.42}, "Ti": {"coordination": 3.9, "bond_A": 1.906, "bader_charge_e": 2.01}, "N": {"coordination": 3.5, "bond_A": 1.896, "bader_charge_e": -2.23}}, "mean_stress_in_the_plane_GPa": -10.3}, "gap_eV": {"r²SCAN+rVV10": 1.58, "HSE06": 2.44}}, "uniform_reversal": {"by the layered hexagonal structure": {"motion": "Each buckled layer flattens, and buckles the other way.", "barrier_meV_per_formula_unit": {"r²SCAN+rVV10": 555.3, "r²SCAN": 552.3, "PBEsol": 512.0, "LDA": 511.1, "HSE06": 551.8}, "polarisation_uC_per_cm2": {"r²SCAN+rVV10": 134.2, "r²SCAN": 133.7, "PBEsol": 133.6, "LDA": 135.7}, "steepest_slope_as_a_field_there_and_back_MV_per_cm": {"r²SCAN+rVV10": [49.3, 50.6], "r²SCAN": [53.3, 54.8], "PBEsol": [44.6, 45.8], "LDA": [57.2, 55.3]}, "reversed_state's_energy_meV_per_formula_unit": {"r²SCAN+rVV10": -6.5, "r²SCAN": -5.6, "PBEsol": -5.4, "LDA": -6.2}, "r²SCAN+rVV10": {"anions'_mean_travel_against_the_cations_A": 1.292, "effective_charge_of_an_anion_over_that_travel_e": -2.92, "images": {"charge_switched_uC_per_cm2": [0.0, 2.2, 9.8, 29.9, 60.5, 98.4, 139.6, 178.3, 214.7, 244.9, 260.8, 266.7, 268.4], "energy_meV_per_formula_unit": [0.0, 14.0, 67.8, 191.1, 363.0, 504.2, 554.7, 500.0, 339.4, 154.1, 49.5, 4.9, -6.5], "largest_force_left_eV_per_A": 0.08}}, "top": {"r²SCAN+rVV10": {"a_A": 3.152, "c_A": 4.957, "c_over_a": 1.573, "mean_u": 0.5065, "least_and_most_buckling_of_a_column_A": [-0.06, 0.03], "volume_per_cation_site_A3": 21.33, "by_element": {"Al": {"coordination": 3.3, "bond_A": 1.798, "bader_charge_e": 2.5}, "Ca": {"coordination": 4.2, "bond_A": 2.183, "bader_charge_e": 1.38}, "Ti": {"coordination": 3.7, "bond_A": 1.876, "bader_charge_e": 2.02}, "N": {"coordination": 3.1, "bond_A": 1.827, "bader_charge_e": -2.23}}, "mean_stress_in_the_plane_GPa": -35.1}, "gap_eV": {"r²SCAN+rVV10": 1.55, "HSE06": 2.35}}}}, "lowest_free_path_found": {"search": "PET-MAD relaxed 10 paths, towards 1 reversed state. The one that was kept, by its r²SCAN+rVV10 top, began as the route by the layered hexagonal structure, taken by single columns. It has 21 high summits in PET-MAD, of which r²SCAN+rVV10 refined 1.", "barrier_meV_per_formula_unit": {"r²SCAN+rVV10": 60.1, "r²SCAN": 55.4, "PBEsol": 59.0, "LDA": 62.4, "HSE06": 53.4}, "r²SCAN+rVV10": {"barrier_eV_per_cell": 2.88, "barrier_over_the_lowest_uniform_one": 0.11, "columns_at_the_top": {"under a fifth of the way": 12, "on their way": 1, "over four fifths of the way": 11}}, "top": {"r²SCAN+rVV10": {"a_A": 3.152, "c_A": 5.371, "c_over_a": 1.704, "mean_u": 0.4974, "least_and_most_buckling_of_a_column_A": [-0.84, 0.89], "volume_per_cation_site_A3": 23.11, "by_element": {"Al": {"coordination": 3.9, "bond_A": 1.874, "bader_charge_e": 2.49}, "Ca": {"coordination": 4.2, "bond_A": 2.277, "bader_charge_e": 1.43}, "Ti": {"coordination": 3.9, "bond_A": 1.908, "bader_charge_e": 2.01}, "N": {"coordination": 3.4, "bond_A": 1.891, "bader_charge_e": -2.24}}, "mean_stress_in_the_plane_GPa": -9.2}, "gap_eV": {"r²SCAN+rVV10": 1.76, "HSE06": 2.65}}}, "changes": {"from": "AlN with Ca on 16.7% of the cation sites and Ti on 16.7% of the cation sites, as a (0001) film at 0% biaxial strain", "the barrier to uniform reversal by the layered hexagonal structure, in meV per formula unit": {"r²SCAN+rVV10": 220.6, "r²SCAN": 208.6, "PBEsol": 222.4, "LDA": 225.2, "HSE06": 214.8, "methods_agree_on_the_sign": "yes"}, "the barrier on the lowest free path found, in meV per formula unit": {"r²SCAN+rVV10": 8.1, "r²SCAN": 5.5, "PBEsol": 9.1, "LDA": 11.1, "HSE06": 4.7, "methods_agree_on_the_sign": "yes"}, "the polarisation that reverses by the layered hexagonal structure, in μC/cm²": {"r²SCAN+rVV10": 15.4, "r²SCAN": 14.9, "PBEsol": 15.9, "LDA": 16.7, "methods_agree_on_the_sign": "yes"}}, "r²SCAN+rVV10_structure_at_the_top_by_the_layered_hexagonal_structure": {"cell_A": [[9.457, 0.0, 0.0], [0.0, 10.92, 0.0], [0.0, 0.0, 9.915]], "fractional_positions": {"Al": "0.0087 0.0173 0.0001; 0.1817 0.2469 0.0065; 0.0042 0.1636 0.2241; 0.9883 0.9964 0.4282; 0.1699 0.2499 0.4317; 0.0027 0.1697 0.7078; 0.1537 0.4186 0.7076; 0.9824 0.6824 0.1784; 0.1681 0.9126 0.1943; 0.9938 0.5006 0.4600; 0.9774 0.6635 0.7627; 0.1558 0.9168 0.7449; 0.3446 0.1553 0.2304; 0.4973 0.4073 0.2259; 0.4969 0.2570 0.5043; 0.3180 0.5034 0.9485; 0.5058 0.7081 0.9611; 0.5104 0.9196 0.2591; 0.5216 0.7434 0.4611; 0.5258 0.9073 0.6742; 0.8458 0.2425 0.9638; 0.6599 0.1742 0.2541; 0.6787 0.0039 0.4600; 0.8438 0.2448 0.4636; 0.6734 0.1663 0.6792; 0.8499 0.4090 0.7107; 0.6614 0.4613 0.9720; 0.8252 0.9320 0.1778; 0.6774 0.4967 0.4630; 0.8325 0.7600 0.4749; 0.6954 0.6661 0.7136; 0.8401 0.9359 0.7562", "Ca": "0.1711 0.4292 0.2208; 0.3668 0.9683 0.9650; 0.3181 0.9857 0.4712; 0.3140 0.1433 0.7011; 0.5038 0.4448 0.7121; 0.3397 0.7045 0.7103; 0.6363 0.0321 0.9785; 0.7824 0.7704 0.9637", "Ti": "0.9961 0.4943 0.9793; 0.1553 0.7494 0.9552; 0.1466 0.7413 0.5034; 0.4896 0.2574 0.9110; 0.3351 0.6786 0.2337; 0.3294 0.5057 0.4806; 0.8310 0.4079 0.2249; 0.6695 0.6607 0.2244", "N": "0.0011 0.9973 0.2140; 0.1759 0.2324 0.2189; 0.0076 0.1608 0.4449; 0.1546 0.4171 0.4543; 0.0080 0.0103 0.7213; 0.1461 0.2639 0.7263; 0.0119 0.1782 0.9944; 0.1686 0.4132 0.9813; 0.9722 0.5198 0.1917; 0.1535 0.7465 0.2090; 0.9825 0.6591 0.4752; 0.1253 0.8909 0.4577; 0.9982 0.5011 0.7530; 0.1291 0.7560 0.7563; 0.9870 0.6658 0.9732; 0.1519 0.9126 0.9897; 0.3386 0.9864 0.2234; 0.4986 0.2485 0.2218; 0.3367 0.1824 0.4602; 0.5052 0.4233 0.4809; 0.3401 0.9378 0.7157; 0.5106 0.2459 0.7053; 0.3429 0.1661 0.9775; 0.4778 0.4236 0.9607; 0.3647 0.5187 0.2559; 0.5087 0.7549 0.2588; 0.3348 0.6828 0.4611; 0.5264 0.9101 0.4672; 0.2980 0.5143 0.6773; 0.5467 0.7439 0.6733; 0.3269 0.6622 0.9899; 0.5531 0.8570 0.9740; 0.6663 0.0114 0.2327; 0.8347 0.2379 0.2356; 0.6681 0.1727 0.4731; 0.8413 0.4091 0.4500; 0.6726 0.0068 0.7115; 0.8376 0.2474 0.7000; 0.6627 0.2268 0.9684; 0.8361 0.4040 0.9936; 0.6631 0.4814 0.2481; 0.8235 0.7674 0.2064; 0.6861 0.6593 0.4313; 0.8337 0.9200 0.4689; 0.7111 0.5097 0.6946; 0.8380 0.7676 0.7260; 0.6493 0.6164 0.0130; 0.8417 0.9584 0.9733"}}, "run_times": ["one route's r²SCAN+rVV10 relaxations and elastic bands in our DFT code, with starts and steps from PET-MAD (96 atoms): 1,549 s on 8 vCPUs (AMD EPYC 9755).", "a search for paths with PET-MAD, and its r²SCAN+rVV10 saddles in our DFT code, 2 runs (96 atoms): 1,887 to 8,689 s each on 16 vCPUs (Intel Xeon 6975P-C, Intel Xeon Platinum 8259CL).", "r²SCAN+rVV10 single points in our DFT code, with a search for lower electronic states and Bader charges (96 atoms): 827 s on 8 vCPUs (AMD EPYC 9755).", "the phases, bands and saddle relaxed again in r²SCAN, in our DFT code, with steps from PET-MAD (96 atoms): 1,088 s on 8 vCPUs (AMD EPYC 9755).", "r²SCAN single points in our DFT code, with a search for lower electronic states (96 atoms): 339 s on 8 vCPUs (AMD EPYC 9755).", "the phases, bands and saddle relaxed again in PBEsol, in our DFT code, with steps from PET-MAD (96 atoms): 785 s on 8 vCPUs (AMD EPYC 9755).", "PBEsol single points in our DFT code, with a search for lower electronic states (96 atoms): 47 s on 8 vCPUs (AMD EPYC 9755).", "the phases, bands and saddle relaxed again in LDA, in our DFT code, with steps from PET-MAD (96 atoms): 1,695 s on 8 vCPUs (AMD EPYC 9755).", "LDA single points in our DFT code, with a search for lower electronic states (96 atoms): 60 s on 8 vCPUs (AMD EPYC 9755).", "HSE06 single points in our DFT code, with a search for lower electronic states (96 atoms): 44 s on one H100.", "r²SCAN+rVV10 single points in our DFT code, with a search for lower electronic states and Berry phases (96 atoms): 517 s on 8 vCPUs (AMD EPYC 9755).", "r²SCAN single points in our DFT code, with a search for lower electronic states and Berry phases (96 atoms): 756 s on 8 vCPUs (AMD EPYC 9755).", "PBEsol single points in our DFT code, with a search for lower electronic states and Berry phases (96 atoms): 182 s on 8 vCPUs (AMD EPYC 9755).", "LDA single points in our DFT code, with a search for lower electronic states and Berry phases (96 atoms): 150 s on 8 vCPUs (AMD EPYC 9755)."]}